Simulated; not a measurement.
{"series": "CH2CHCHCH* + O* → CH2CHCCH* + OH*, on the clean faces of conductors", "what_changes": "the face", "about": "These values are gathered from the members' own records, and the series may have further members that aren't given here. A pair of members is compared in the methods that have both. The methods disagree on it if two put it in opposite orders, each by more than any stated margin, and it's otherwise too close to tell if one is within that margin. Signs are counted likewise. A percentage is null where the mean size is within the margin. Agreement between methods doesn't show that they're right.", "quantities": [{"quantity": "the reaction's energy, in eV", "methods_and_checks": ["Plane-wave PAW DFT. rev-vdW-DF2 made the structures and vibrations, from starts that learned potentials proposed, and r²SCAN+rVV10, optB88-vdW and RPBE are single points on those structures. optB88-vdW is close kin to rev-vdW-DF2, so their agreement shows little, and RPBE has no dispersion, so it binds large fragments too weakly. A star marks what is adsorbed. Each fragment is alone in its cell on a clean face, where a film that grows is crowded and rough. Energies are electronic, with no zero-point energy unless they say so. Against 9 binding energies of H, O and small molecules on Ru, Rh and Ir, derived from measurements, the mean absolute error was 0.33 eV (29% of the mean size) in rev-vdW-DF2, 0.49 (43%) in r²SCAN+rVV10, 0.33 (29%) in optB88-vdW and 0.29 (25%) in RPBE. In rev-vdW-DF2, all of them were too strong. RPBE's error is mostly that of NH₃ and two alkanes, which it binds too weakly or not at all. In rev-vdW-DF2, 7 differences between them of over 0.2 eV (0.61 on average) were 25% off, and 100% had the right sign. So rev-vdW-DF2 missed our pass mark (0.2 eV and 25%, with differences under 50% off and 85% right in sign). Trends between faces are barely tested. No measured case had a halogen, a precursor or a large ligand, or was on Mo or a compound."], "members": [{"member": "Ir(100)", "rev-vdW-DF2": -0.36, "r²SCAN+rVV10": -0.44, "optB88-vdW": -0.29, "RPBE": -0.33}, {"member": "Rh(100)", "rev-vdW-DF2": -0.37, "r²SCAN+rVV10": -0.42, "optB88-vdW": -0.31, "RPBE": -0.38}, {"member": "Ru(10-15)", "rev-vdW-DF2": -0.05, "r²SCAN+rVV10": -0.02, "optB88-vdW": -0.11, "RPBE": -0.1}], "agreement": {"margin": 0.05, "all methods but RPBE": {"on_each_member's_sign": {"agree": 2, "disagree": 0, "too_close_to_tell": 1}, "on_each_pair's_order": {"agree": 2, "disagree": 0, "too_close_to_tell": 1}}, "all methods": {"on_each_member's_sign": {"agree": 2, "disagree": 0, "too_close_to_tell": 1}, "on_each_pair's_order": {"agree": 2, "disagree": 0, "too_close_to_tell": 1}}, "r²SCAN+rVV10 against rev-vdW-DF2": {"on_each_member's_sign": {"agree": 2, "disagree": 0, "too_close_to_tell": 1}, "on_each_pair's_order": {"agree": 2, "disagree": 0, "too_close_to_tell": 1}, "mean_difference": -0.0333, "mean_absolute_difference_as_percent_of_the_mean_size": 20.5, "mean_absolute_difference_in_changes_between_members_as_percent_of_their_mean_size": 34.4}, "optB88-vdW against rev-vdW-DF2": {"on_each_member's_sign": {"agree": 2, "disagree": 0, "too_close_to_tell": 1}, "on_each_pair's_order": {"agree": 2, "disagree": 0, "too_close_to_tell": 1}, "mean_difference": 0.0233, "mean_absolute_difference_as_percent_of_the_mean_size": 24.4, "mean_absolute_difference_in_changes_between_members_as_percent_of_their_mean_size": 40.6}, "RPBE against rev-vdW-DF2": {"on_each_member's_sign": {"agree": 2, "disagree": 0, "too_close_to_tell": 1}, "on_each_pair's_order": {"agree": 2, "disagree": 0, "too_close_to_tell": 1}, "mean_difference": -0.01, "mean_absolute_difference_as_percent_of_the_mean_size": 11.5, "mean_absolute_difference_in_changes_between_members_as_percent_of_their_mean_size": 25.0}}}, {"quantity": "the barrier, as the rise from the reactants to the highest of them, the top and the products, in eV", "methods_and_checks": ["Plane-wave PAW DFT. rev-vdW-DF2 made the structures and vibrations, from starts that learned potentials proposed, and r²SCAN+rVV10, optB88-vdW and RPBE are single points on those structures. optB88-vdW is close kin to rev-vdW-DF2, so their agreement shows little, and RPBE has no dispersion, so it binds large fragments too weakly. A star marks what is adsorbed. Each fragment is alone in its cell on a clean face, where a film that grows is crowded and rough. Energies are electronic, with no zero-point energy unless they say so. Against 15 barriers of small molecules on Ru, Rh, Ir and NiAl, derived from measurements (three are those of functionals that match molecular beams, one of them RPBE), the mean absolute error was 0.41 eV (46% of the mean size) in rev-vdW-DF2, 0.50 (55%) in r²SCAN+rVV10, 0.35 (39%) in optB88-vdW and 0.16 (18%) in RPBE. On average rev-vdW-DF2 put the 7 from the gas 0.56 eV (77%) too low, the 5 splittings on the surface 0.29 eV (31%) too low and the 3 recombinations 0.28 eV (22%) too high. In rev-vdW-DF2, 29 differences between them of over 0.2 eV (0.87 on average) were 58% off, and 86% had the right sign. So rev-vdW-DF2 missed our pass mark (0.2 eV and 25%, with differences under 50% off and 85% right in sign). RPBE met it. Trends between faces are barely tested. No measured case had a halogen, a precursor or a large ligand, or was on Mo or a silicide."], "members": [{"member": "Ir(100)", "rev-vdW-DF2": 1.31, "r²SCAN+rVV10": 1.36, "optB88-vdW": 1.39, "RPBE": 1.4}, {"member": "Rh(100)", "rev-vdW-DF2": 1.26, "r²SCAN+rVV10": 1.37, "optB88-vdW": 1.31, "RPBE": 1.28}, {"member": "Ru(10-15)", "rev-vdW-DF2": 1.55, "r²SCAN+rVV10": 1.71, "optB88-vdW": 1.53, "RPBE": 1.71}], "agreement": {"margin": 0.05, "all methods but RPBE": {"on_each_member's_sign": {"agree": 3, "disagree": 0}, "on_each_pair's_order": {"agree": 2, "disagree": 0, "too_close_to_tell": 1}}, "all methods": {"on_each_member's_sign": {"agree": 3, "disagree": 0}, "on_each_pair's_order": {"agree": 2, "disagree": 0, "too_close_to_tell": 1}}, "r²SCAN+rVV10 against rev-vdW-DF2": {"on_each_member's_sign": {"agree": 3, "disagree": 0}, "on_each_pair's_order": {"agree": 2, "disagree": 0, "too_close_to_tell": 1}, "mean_difference": 0.107, "mean_absolute_difference_as_percent_of_the_mean_size": 7.8, "mean_absolute_difference_in_changes_between_members_as_percent_of_their_mean_size": 37.9}, "optB88-vdW against rev-vdW-DF2": {"on_each_member's_sign": {"agree": 3, "disagree": 0}, "on_each_pair's_order": {"agree": 2, "disagree": 0, "too_close_to_tell": 1}, "mean_difference": 0.0367, "mean_absolute_difference_as_percent_of_the_mean_size": 3.6, "mean_absolute_difference_in_changes_between_members_as_percent_of_their_mean_size": 34.5}, "RPBE against rev-vdW-DF2": {"on_each_member's_sign": {"agree": 3, "disagree": 0}, "on_each_pair's_order": {"agree": 2, "disagree": 0, "too_close_to_tell": 1}, "mean_difference": 0.09, "mean_absolute_difference_as_percent_of_the_mean_size": 6.6, "mean_absolute_difference_in_changes_between_members_as_percent_of_their_mean_size": 48.3}}}]}